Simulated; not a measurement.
{"formula": "Cs2KMnF6", "space_group": "I4/mmm", "property": "Bader charges", "method": {"name": "r²SCAN+U (U = 1.7 eV on Mn), with Bader's analysis of the density", "program": "our DFT code", "known_error": "In our tests on over 100 crystals, our DFT code's and VASP's mean charges of an element differed by 0.01 e in the median, and by about 0.3 e at most, in perchlorates, where our DFT code's match a calculation with all the electrons."}, "notes": ["Sites are numbered by element in the order of the structure's list, and are given only where an element's atoms differ by 0.05 e or more.", "A Bader charge is not an oxidation state: in a salt it's usually smaller, and in an alloy it also counts how the atoms share the space.", "Our own script averages the atoms' charges, and gives any maximum of the density on a bond between two like atoms of a non-metal or metalloid to those atoms.", "The remaining notes are on the crystal's structure and ground state.", "In our tests on five chlorides and bromides, the gap in r²SCAN with a U was up to 1.5 eV too narrow. We have tested no fluoride, whose gap may be several eV too narrow.", "r²SCAN+U can choose the wrong magnetic order, or give one to a crystal that really has none."], "caution": "The crystal's structure or ground state is in some doubt; see the notes after the results.", "structure": {"cell": {"a": 6.293, "c": 9.332}, "sites": [["Cs", "4d", 0, 0.5, 0.25], ["K", "2a", 0, 0, 0], ["Mn", "2b", 0, 0, 0.5], ["F", "4e", 0, 0, 0.2743], ["F", "8h", 0.2893, 0.2893, 0]], "relaxed_in": "r²SCAN+U (U = 1.7 eV on Mn)", "starting_structure": "a calculated one from the Materials Project"}, "values": {"mean_charges_e": {"Cs": 0.92, "K": 0.89, "Mn": 2.04, "F": -0.79}, "charges_of_unlike_sites_e": {"F1": -0.85, "F2": -0.77}, "mean_basin_volumes_Å3": {"Cs": 33.7, "K": 17.9, "Mn": 7.5, "F": 15.3}}, "ground_state": {"method": "r²SCAN+U", "program": "our DFT code", "energy_above_hull_meV_per_atom": 0, "magnetic_order": "ferromagnetic", "kind_of_order_is_decided_in_this_method": false}, "notes_on_the_results": {"notes": ["The remaining notes are on the crystal's structure and ground state.", "The magnetic order is undecided, since the lowest states are too close to rank with confidence."]}, "run_times": {"this_property": ["Our DFT code, r²SCAN+U single point with Bader charges (10 atoms, 6×6×6 k-mesh, spin-polarised): 29 s on 4 vCPUs (AMD EPYC)."]}}